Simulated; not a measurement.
{"formula": "NiRhCu", "space_group": "P3m1", "property": "band gap", "method": {"name": "HSE06, without phonons or spin–orbit coupling", "program": "dft", "known_error": "In our tests HSE06 closed several narrow gaps, of up to 0.3 eV, and an optical one of 0.75 eV. A zero can also be false where the real crystal has a lower symmetry."}, "notes": ["The remaining notes are on the crystal's structure and ground state.", "r²SCAN can give a metal moments that are too large, or that the real one lacks, and can choose the wrong order."], "caution": "The crystal's structure or ground state is in some doubt; see the notes after the results.", "values": {"band_gap_eV": 0.0}, "structure": {"cell": {"a": 2.606, "c": 6.214}, "sites": [["Ni", "1a", 0, 0, 0], ["Rh", "1b", "1/3", "2/3", 0.3301], ["Cu", "1c", "2/3", "1/3", 0.6795]], "relaxed_in": "r²SCAN", "starting_structure": "a calculated one from the Alexandria database"}, "ground_state": {"method": "r²SCAN", "program": "dft", "energy_above_hull_meV_per_atom": 56, "band_gap_eV": 0.0, "magnetic_order": "ferromagnetic", "kind_of_order_is_decided_in_this_method": false}, "notes_on_the_results": {"notes": ["Neither spin has a gap at the Fermi level in HSE06.", "The remaining notes are on the crystal's structure and ground state.", "The magnetic order is undecided, since the lowest states are too close to rank with confidence."]}, "run_times": {"this_property": ["HSE06 single point with band energies (3 atoms, 500 k-points, bands at 6 k-points, spin-polarised): 55 s on 16 vCPUs (Intel Xeon).", "HSE06 single point (3 atoms, 500 k-points, spin-polarised): 9 s on 16 vCPUs (AMD EPYC).", "Together these used 17 vCPU-minutes."]}}